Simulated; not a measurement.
{"formula": "Ni2CuSn", "space_group": "Fm-3m", "property": "relaxed structure and formation energy", "method": {"name": "r²SCAN", "program": "dft", "known_error": "On alloys and other crystals with few anions or none in our tests, it missed measured formation enthalpies by 0.05 eV per atom and volumes by 1.5% on average. Its competing phases and elements may have used one too. Put on one zero, their energies agreed within 0.13 meV per atom in nine of ten, but about one magnetic run in fifty ended in another state."}, "notes": ["A learned potential took the relaxation's first steps, and DFT finished it. No distortion of lower symmetry was looked for, except any that an order of spins or orbitals brings, so the crystal may be unstable against one.", "The values with spin–orbit coupling rest on a further run, with no atom moved. All the others leave it out.", "The hull is built from a list of measured and predicted phases of these elements, in the same method. Most of those were relaxed by a learned potential and then loosely by DFT, which in a few left the potential's cell as it was.", "In our tests the cohesive energies of 22 transition metals missed by 0.4 eV per atom on average, and a compound carries its elements' errors in proportion.", "The states at the Fermi level are averaged over about 0.1 eV.", "The formation energy is relative to ferromagnetic fcc Ni, fcc Cu and grey Sn.", "A real form can lie above another if it is made at high pressure or temperature. DFT can also misrank two forms, as r²SCAN puts rutile above anatase, and hcp Co above bcc.", "r²SCAN puts grey tin, the reference for Sn, about 0.1 eV per atom too far below white tin, the metal (against the real difference in Mehl et al., arXiv:2010.07168). So a metal's formation energy can be about 0.1 eV too high for each Sn atom, as our fit to measured intermetallics also finds, with a wide scatter. That changes its energy above the hull only where elemental Sn is a competing phase."], "values": {"formation_energy_eV_per_atom": -0.095, "energy_above_hull_meV_per_atom": 39, "cohesive_energy_eV_per_atom": 4.21, "band_gap_eV": 0.0, "states_at_fermi_level_per_eV_per_atom": 0.51, "unenhanced_sommerfeld_coefficient_mJ_per_K2_per_mol_of_atoms": 1.19, "density_g_per_cm3": 9.61, "volume_Å3_per_atom": 12.94, "magnetic_order": "none", "formation_energy_with_spin_orbit_eV_per_atom": -0.094, "band_gap_with_spin_orbit_eV": 0.0, "states_at_fermi_level_with_spin_orbit_per_eV_per_atom": 0.51, "dimensions_of_bonding": 3, "is_polar": false, "nearest_neighbours_Å": {"Ni–Cu": 2.56, "Ni–Sn": 2.56}, "neighbours": {"Ni": "4 Sn at 2.56 Å, 4 Cu at 2.56 Å and 6 Ni at 2.96 Å", "Cu": "8 Ni at 2.56 Å and 6 Sn at 2.96 Å", "Sn": "8 Ni at 2.56 Å and 6 Cu at 2.96 Å"}, "lowest_mixture_of_other_formulas": [{"formula": "Ni3Sn2", "space_group": "Pnma", "share_of_atoms": 0.625, "formation_energy_eV_per_atom": -0.215, "structure_is_from": "the Materials Project"}, {"formula": "Cu", "share_of_atoms": 0.25}, {"formula": "Ni", "share_of_atoms": 0.125}], "energy_above_that_mixture_meV_per_atom": 39}, "measured": ["Measured at an unlisted temperature: a = 5.932 Å (Journal of the Japan Institut of Metals 45, 551, 1981; COD 1525446). The relaxed volume is 0.8% smaller.", "Measured: volume 13.05 Å³/atom (diffraction)."], "structure": {"cell": {"a": 5.916}, "sites": [["Ni", "8c", 0.25, 0.25, 0.25], ["Cu", "4a", 0, 0, 0], ["Sn", "4b", 0.5, 0.5, 0.5]], "relaxed_in": "r²SCAN", "before_relaxation": {"source": "a measured one from the Crystallography Open Database", "space_group": "Fm-3m", "cell": {"a": 5.932}, "sites": [["Ni", "8c", 0.25, 0.25, 0.25], ["Cu", "4a", 0, 0, 0], ["Sn", "4b", 0.5, 0.5, 0.5]]}}, "notes_on_the_results": {"notes": ["Another structure of this formula, one from Alexandria in space group Pmmn, lies 7 meV per atom below the crystal. That structure has a formation energy of −0.102 eV per atom and 12.9 Å³ per atom, and is listed with 8 atoms in its primitive cell. On its own mesh of k-points, that structure's gap is zero in r²SCAN.", "The relaxed crystal is itself among the listed phases, one from the Materials Project, and the Materials Project or the COD lists a sample in its space group.", "No lower state came from starting with parallel or opposed spins."]}, "run_times": {"relaxation_and_ground_state": ["r²SCAN single point, 11 runs: from 3 s (4 atoms, 6×6×6 k-mesh, spin-polarised) to 18 s (8 atoms, 432 k-points, spin-polarised, light settings) on 4 vCPUs, summing to 84 s.", "r²SCAN relaxation, 2 runs (4 atoms): 4 s (9×9×9 k-mesh, 5 steps) and 10 s (16×16×16 k-mesh, 4 steps) on 4 vCPUs.", "r²SCAN single point with band energies (4 atoms, 1,024 k-points, bands at 145 k-points): 5 s on 4 vCPUs (Intel Xeon 6975P-C).", "r²SCAN single point with density of states (4 atoms, 14×14×14 k-mesh): 5 s on 4 vCPUs (Intel Xeon 6975P-C).", "r²SCAN+SOC single point with density of states (4 atoms, 14×14×14 k-mesh): 40 s on 4 vCPUs (Intel Xeon Platinum 8259CL).", "Together these used 9.9 vCPU-minutes."]}}